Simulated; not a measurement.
{"formula": "MgIr4B3", "space_group": "Pmmm", "property": "optical response and colour of a metal", "method": {"name": "r²SCAN", "program": "dft", "known_error": "In our tests on 21 metals, its reflectance near 633 nm missed the measured one by 4 percentage points in the median, but by 19 to 28 in copper, TiN and AuAl₂, and in an earlier test by 38 in VN."}, "notes": ["The spectrum is that of independent particles, without local fields or spin–orbit coupling. The free electrons' damping isn't calculated, but taken as 0.1 eV. The transitions between bands are smeared by 0.1 eV, and their lifetimes, which would smooth peaks and dips, are left out.", "A reflectance is a flat surface's at normal incidence, and the colour is that of its mirror reflection in daylight. They and ε are means over polarisations. The film is free-standing and has that mean ε, and the sunlight is AM1.5G. The sphere is far smaller than the wavelength, and a value for a range is a mean over photon energy. The dip is the lowest clear local minimum from 390 to 750 nm, and its place is only rough.", "The lowest plasmon is taken as the first energy at which ε₁ rises through zero with an ε₂ under 2, or under 5 if that zero is sharp."], "values": {"unscreened_plasma_energy_of_free_electrons_eV": 5.11, "least_unscreened_plasma_energy_over_polarisations_eV": 3.46, "polarisation_of_plasmon_and_onset": "along b", "lowest_plasmon_eV": null, "interband_onset_eV": null, "reflectance_percent": {"450 nm": 43, "550 nm": 39, "633 nm": 41, "650 nm": 42}, "permittivity_at_633_nm": {"ε1": 4.3, "ε2": 12}, "dip_in_reflectance": {"wavelength_nm": 550, "reflectance_percent": 39}, "interband_ε2": {"0.5 eV": 35, "0.75 eV": 15, "1 eV": 14, "1.25 eV": 17, "1.5 eV": 15, "2 eV": 12, "3 eV": 15, "5 eV": 11}, "colour_CIELAB": {"L*": 69, "a*": 3, "b*": -3, "C*": 4}, "sunlight_absorbed_by_an_opaque_piece_percent": 49, "daylight_through_a_10_nm_film_percent": 35, "width_of_hyperbolic_range_eV": 0.0, "absorption_of_a_small_sphere_in_water_um2_per_um3": {"400 to 700 nm": 12, "700 to 1350 nm": 8.0}, "mean_interband_ε2_from_800_to_2500_nm": 17}, "structure": {"cell": {"a": 2.815, "b": 2.846, "c": 23.535}, "sites": [["Mg", "1a", 0, 0, 0], ["Mg", "1d", 0.5, 0, 0.5], ["Ir", "2q", 0, 0, 0.3062], ["Ir", "2r", 0, 0.5, 0.4137], ["Ir", "2s", 0.5, 0, 0.1977], ["Ir", "2t", 0.5, 0.5, 0.0875], ["B", "2q", 0, 0, 0.1228], ["B", "2r", 0, 0.5, 0.2399], ["B", "2s", 0.5, 0, 0.3758]], "relaxed_in": "r²SCAN", "starting_structure": "a guess, made by putting other elements into another crystal's structure, and relaxing or resizing it with learned potentials"}, "ground_state": {"method": "r²SCAN", "program": "dft", "energy_above_hull_meV_per_atom": 7, "magnetic_order": "none"}, "notes_on_the_results": {"notes": ["The free electrons' plasma energy is 5.11 eV (5.3 along a, 6.2 along b and 3.5 along c). The plasmon is given for light polarised along b, where the crystal conducts best. That polarisation's ε₁ first rises through zero at 1.70 eV, but with an ε₂ of 13 that is too damped to count as a plasmon. That polarisation has no plasmon up to 24 eV.", "Up to 8 eV, the mean ε₂ of the transitions between bands has a local peak of 15 at 3.1 eV. For light polarised along b, the ε₂ of the transitions between bands is already over 1 at 0.3 eV, the lowest energy that is looked at, so no onset is given.", "At 633 nm, depending on the polarisation, it reflects 42% along a, 44% along b and 39% along c, a contrast of 6 points by the unrounded values.", "The absorption of a small sphere of it in water has no strong, clear peak between 0.5 and 5 eV, but rises to 45 μm² per μm³ by 5 eV. The sphere's plasmon needs ε₁ near −3.5 and a small ε₂.", "From 3.84 eV to 5.34 eV, ε₁ is negative for one polarisation and positive for another, and that is the widest of several such stretches. But to count as hyperbolic it has to be larger in size than ε₂ in both, and no such range is 0.05 eV wide. Within that stretch it comes nearest at 4.28 eV, where ε is 5.3 + 13i along a, 4.3 + 13i along b and −1.6 + 12i along c."]}, "run_times": {"this_property": ["r²SCAN single point with independent-particle optics (16 atoms, 338 k-points, 191 bands, k·p interpolation between the k-points): 6.3 min on 4 vCPUs (AMD EPYC)."]}}